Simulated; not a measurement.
{"formula": "Li2PbMgO4", "space_group": "I-4m2", "property": "effective masses", "method": {"name": "r²SCAN without spin–orbit coupling or phonons, as the bare bands' conductivity masses, averaged over each edge's carriers at 300 K", "program": "The DFT code and BoltzTraP2 26.3.1", "known_error": "In our tests against HSE06 with spin–orbit coupling, r²SCAN's mean masses were 8% off for the electrons of 12 semiconductors and 13% off for the holes of nine, which were mostly too light."}, "notes": ["A carrier's mass is the harmonic mean over directions.", "The distance to the next band is the least at one k-point, among the states within 0.1 eV of the edge.", "Coordinates of k are in the reciprocal axes of the conventional cell.", "The remaining notes are on the crystal's structure and ground state.", "The gap in r²SCAN is typically 20 to 30% too narrow, by our tests."], "values": {"electron_mass_mₑ": 0.54, "electron_masses_by_direction_mₑ": {"in the ab plane": 0.5, "along c": 0.64}, "electron_density_of_states_mass_mₑ": 0.53, "effective_density_of_conduction_states_at_300_K_per_cm3": 9.6e+18, "conduction_bottom_at": "Γ", "distance_to_the_next_conduction_band_eV": "over 5", "hole_mass_mₑ": 2.2, "hole_masses_by_direction_mₑ": {"in the ab plane": 2.1, "along c": 2.2}, "hole_density_of_states_mass_mₑ": 4.6, "effective_density_of_valence_states_at_300_K_per_cm3": 2.4e+20, "valence_top_at": "near k = (0.54, 0.46, 0)", "distance_to_the_next_valence_band_eV": 0.01}, "structure": {"cell": {"a": 4.341, "c": 8.838}, "sites": [["Li", "2a", 0, 0, 0], ["Li", "2c", 0, 0.5, 0.25], ["Pb", "2b", 0, 0, 0.5], ["Mg", "2d", 0, 0.5, 0.75], ["O", "4e", 0, 0, 0.2606], ["O", "4f", 0, 0.5, 0.5153]], "relaxed_in": "r²SCAN", "starting_structure": "a calculated one, made by putting other elements into a structure from the Materials Project or the Crystallography Open Database and relaxing it with the learned potential PET-OMat"}, "ground_state": {"method": "r²SCAN", "program": "dft", "energy_above_hull_meV_per_atom": 11, "magnetic_order": "none"}, "notes_on_the_results": {"notes": ["Electrons, whose edge lies at Γ: 0.50 mₑ in the ab plane and 0.64 along c, with a harmonic mean of 0.54. Their density-of-states mass, with all bands and valleys, is 0.53 mₑ. At the edge's own wavevector, the next band lies 6.32 eV higher. Among the states within 0.1 eV of the edge, that vertical distance falls to about 6.16 eV."]}, "run_times": {"this_property": ["r²SCAN single point with band energies, 6 runs (8 atoms, 128 k-points): from 7 s (bands at 3 k-points) to 38 s (bands at 320 k-points) on 4 vCPUs (Intel Xeon), summing to 1.9 min.", "BoltzTraP2, band interpolation and Boltzmann transport (8 atoms, 4 bands, 566 irreducible k-points): 29 s on 4 vCPUs (Intel Xeon).", "Together these used 9.5 vCPU-minutes."]}}